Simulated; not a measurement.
{"formula": "Y3IrO6", "space_group": "R-3", "property": "point defect", "of": {"defect": "C on O's site", "site": ["O", "18f", 0.0305, 0.197, 0.8939]}, "method": {"name": "HSE06 supercell at one k-point, with the atoms held where r²SCAN left them after a search in PBEsol, and corrected for its size", "program": "VASP 6.6.1, with our DFT code for the band gap and the permittivities, and pydefect 0.10.1 for the correction", "known_error": "Only two deep acceptors' levels were checked, which were 0.06 and 0.13 eV deeper than measured."}, "notes": ["Each charge's spin was chosen at a k-point that splits degenerate levels, and in PBEsol unless another came close there, so a higher one may be the true one. Only the nearest neighbours are listed, so longer bonds may be left out.", "In such a compound of Ir, HSE06's gap may be too wide as well as too narrow, and the levels' depths err with it.", "The remaining notes are on the crystal's structure and ground state.", "In our tests on compounds of Rh, Ir, Pd, Pt or Au with oxygen or a halogen, the gap in r²SCAN was typically 30 to 50% narrower than HSE06's, which may itself be too wide.", "With spin–orbit coupling a gap in r²SCAN is usually too narrow, so it needn't be nearer the real one than the gap without."], "caution": "Some of these results are doubtful; see the notes after them.", "values": {"host_band_gap_eV": 3.85, "stable_charges": null, "transition_levels": [{"charges": "0/-2", "above_valence_band_eV": null, "below_conduction_band_eV": null}]}, "structure": {"cell": {"a": 9.669, "c": 9.996}, "sites": [["Y", "18f", 0.0464, 0.267, 0.1865], ["Ir", "3a", 0, 0, 0], ["Ir", "3b", 0, 0, 0.5], ["O", "18f", 0.0305, 0.197, 0.8939], ["O", "18f", 0.0366, 0.2094, 0.4017]], "relaxed_in": "r²SCAN", "starting_structure": "a calculated one from the Alexandria database"}, "ground_state": {"method": "r²SCAN", "program": "our DFT code", "energy_above_hull_meV_per_atom": 78, "magnetic_order": "none"}, "notes_on_the_results": {"notes": ["Charges from 0 to −2 were calculated, in a supercell of 60 atoms whose images lie 9.7 Å apart. There, at one mean-value k-point, away from Γ, VASP relaxed ten defect structures with PBEsol, and then, with r²SCAN, the best at each charge that the defect held. A relaxation stops, often at its first step in the second functional, once it is predicted to gain under 4 meV more in the first or 8 meV in the second, and that gain is counted. One that runs out of steps may have up to 50 meV left. The size correction (after Kumagai and Oba) uses a static permittivity of 13.2 to 13.6 by axis. Of two sites it is on the one that is lowest at a charge of −2, by 0.80 eV in PBEsol. Its other charges were started only there, and on another site its levels may differ.", "VASP then ran HSE06 on two of the defect's structures and on the perfect cell, with the atoms held. Those are the states that were stable in r²SCAN or might become so, and the hybrid hasn't tested any other charge. The valence-band top is the perfect cell's highest level, moved by r²SCAN's step from its k-point to the true top, and the gap of 3.9 eV is HSE06's by our DFT code. These values leave out spin–orbit coupling, which narrows the ground state's gap by 0.21 eV.", "As the Fermi level rises through the gap, the defect's charge seems to go from 0 to −2. (0/−2) isn't settled: at a charge of −1, the search for a trapped hole found only one that has at most a quarter of its orbital on any one atom, and whose depth this method can't give. Such a carrier can still be a small polaron that one atom shares with its neighbours. By r²SCAN or r²SCAN+rVV10, with the self-interaction taken out, most that we examined had over two thirds of their orbital on seven atoms. Whatever that state's energy, the charges 0 and −2 cross 1.92 eV above the valence-band top and 1.93 eV below the conduction-band bottom. The charge of 0 may not be stable at all, since the state at a charge of −1 may lie lower. No positive state was found to be stable in the gap.", "Counting from the valence-band top, the study from r²SCAN's energies, in the same gap, has (0/−2) unsettled at 1.94 eV. Not all of that study's levels are settled.", "At a charge of −2, it has 1 Ir at 2.06 Å and 4 Y at 2.22 to 2.53 Å, where O had 1 Ir at 2.07 Å and 4 Y at 2.26 to 2.99 Å. At a charge of 0, with two unpaired electrons and 71% of the atoms' spin on one C and one Ir, it has 1 Ir at 1.89 Å and 4 Y at 2.41 to 2.84 Å, where O had 1 Ir at 2.07 Å and 4 Y at 2.26 to 2.99 Å.", "No run was made at a positive charge, since the search stops where PBEsol shows no level of the defect's own for more holes, so such a state isn't ruled out."]}, "run_times": {"this_property": ["Our DFT code, r²SCAN single point (20 atoms, 54 k-points): 11 s on 4 vCPUs (Intel Xeon 6975P-C).", "Our DFT code, HSE06 single point with band energies (20 atoms, 54 k-points, bands at 1 k-point): 72 s on 16 vCPUs (AMD EPYC).", "Our DFT code, r²SCAN single point with band energies (20 atoms, 81 k-points, bands at 4 k-points): 7 s on 4 vCPUs (AMD EPYC).", "Our DFT code, r²SCAN DFPT Γ-point phonons, permittivity and Born charges with their ground state (20 atoms, 54 k-points, further k-points of its own for the field's response): 2.7 min on 4 vCPUs (Intel Xeon 6975P-C).", "pydefect, finite-size charge corrections, 15 runs: 2 to 3 s each on 4 vCPUs, summing to 33 s.", "Its runs, timed or not, include those on the perfect crystal, and the semilocal search for the defect's structures."]}}